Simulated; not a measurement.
{"formula": "Li5Ni4AlO10", "space_group": "P1", "property": "effective masses", "method": {"name": "r²SCAN+U without spin–orbit coupling or phonons, as the bare bands' conductivity masses, averaged over each edge's carriers at 300 K", "program": "The DFT code and BoltzTraP2 26.3.1"}, "notes": ["A carrier's mass is the harmonic mean over directions.", "The distance to the next band is the least at one k-point, among the states within 0.1 eV of the edge.", "The moments are held in their order, which a real crystal may have lost at 300 K. Another order, even of nearly the same energy, can halve or double a heavy mass.", "Values are capped at 50 mₑ. A heavier mass is only rough, and the interpolation's noise can make it far too light.", "The calculated cell is nearly 10 copies of a smaller one. That folds the bands, so the next band can be the same one, brought from another wavevector.", "These masses can depend strongly on the U, and with the same U two codes differed by a quarter in one of our tests. Real carriers in such a crystal may hop as small polarons, which are left out.", "The remaining notes are on the crystal's structure and ground state.", "In our tests on oxides, the gap in r²SCAN with a U missed measured ones by 0.5 eV on average, and was about as often too wide as too narrow.", "r²SCAN+U can choose the wrong magnetic order, or give one to a crystal that really has none."], "caution": "Some of these results are doubtful; see the notes after them.", "values": {"electron_mass_mₑ": 3.8, "electron_masses_by_direction_mₑ": {"at 5° from [110]": 1.8, "at 8° from [1−1−1]": 6.4, "at 35° from [1−10]": 13}, "electron_density_of_states_mass_mₑ": 5.2, "effective_density_of_conduction_states_at_300_K_per_cm3": 3e+20, "distance_to_the_next_conduction_band_of_its_spin_eV": 0.09, "hole_mass_mₑ": 2.7, "hole_masses_by_direction_mₑ": {"at 13° from a": 1.2, "at 13° from b": 3.5, "normal to the ab plane": "over 50"}, "hole_density_of_states_mass_mₑ": 3.6, "effective_density_of_valence_states_at_300_K_per_cm3": 1.7e+20, "distance_to_the_next_valence_band_of_its_spin_eV": 0.07}, "structure": {"cell": {"a": 2.887, "b": 4.952, "c": 11.726, "alpha": 96.07, "beta": 95.25, "gamma": 90.74}, "sites": [["Li", "1a", 0, 0, 0], ["Li", "1a", 0.1697, 0.3991, 0.4061], ["Li", "1a", 0.3919, 0.7894, 0.8008], ["Li", "1a", 0.5888, 0.1955, 0.2036], ["Li", "1a", 0.7746, 0.5961, 0.603], ["Ni", "1a", 0.0906, 0.6961, 0.2031], ["Ni", "1a", 0.5142, 0.4967, 0.0023], ["Ni", "1a", 0.6649, 0.8943, 0.4042], ["Ni", "1a", 0.8815, 0.2964, 0.8014], ["Al", "1a", 0.2737, 0.0961, 0.6028], ["O", "1a", 0.0806, 0.022, 0.305], ["O", "1a", 0.1014, 0.37, 0.1015], ["O", "1a", 0.249, 0.7712, 0.5048], ["O", "1a", 0.2962, 0.4209, 0.7009], ["O", "1a", 0.4666, 0.1694, 0.9012], ["O", "1a", 0.5766, 0.5723, 0.3023], ["O", "1a", 0.6044, 0.8196, 0.1037], ["O", "1a", 0.7336, 0.2168, 0.5095], ["O", "1a", 0.8148, 0.9755, 0.696], ["O", "1a", 0.927, 0.6215, 0.9023]], "relaxed_in": "r²SCAN+U (U = 2.4 eV on Ni)", "starting_structure": "a guess, made by putting other elements into another crystal's structure, and relaxing or resizing it with learned potentials"}, "ground_state": {"method": "r²SCAN+U", "program": "dft", "energy_above_hull_meV_per_atom": 4, "magnetic_order": "antiferromagnetic"}, "notes_on_the_results": {"notes": ["Holes: 1.22 mₑ at 13° from a, 3.49 at 13° from b and 150 normal to the ab plane, with a harmonic mean of 2.69. Their density-of-states mass, with all bands and valleys, is 3.57 mₑ. At the edge's own wavevector, the next band of its spin lies 0.16 eV lower. Among the states within 0.1 eV of the edge, that vertical distance falls to about 0.07 eV.", "The gap of these bands, 0.67 eV, is well under HSE06's, 2.23, but HSE06 can overstate the gaps of such compounds, so either may be the nearer.", "The remaining notes are on the crystal's structure and ground state.", "In rougher runs, whose k-points may differ, another magnetic order lies only 1.5 meV per Ni above the one that is given, and has a gap in r²SCAN+U that is about 0.3 eV wider."], "on_the_method": {"known_error": "We have no test on magnets or on bands as narrow as its electrons', whose masses depend strongly on the functional and the U, and whose real carriers often hop as small polarons."}}, "run_times": {"this_property": ["r²SCAN+U single point with band energies, 8 runs (40 atoms, 168 k-points, spin-polarised): from 1.8 min (bands at 1 k-point) to 10 min (bands at 290 k-points) on 16 vCPUs, summing to 37 min.", "BoltzTraP2, band interpolation and Boltzmann transport (40 atoms, 14 bands, 601 irreducible k-points): 9 s on 4 vCPUs (AMD EPYC).", "Together these used 9.8 vCPU-hours."]}}